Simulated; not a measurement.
{"formula": "BaSrBiSbO6", "space_group": "R3", "property": "electric field gradients and quadrupole couplings", "method": {"name": "r²SCAN", "program": "dft", "known_error": "In our tests on 74 crystals, 83 quadrupole couplings of various elements lay typically 10% from the measured ones, and within 25% four times in five, though small ones can be far off."}, "notes": ["The gradients are for atoms at rest. Vzz is the tensor's principal value of largest size. A coupling is the size of eQVzz/h, for the isotope's tabulated quadrupole moment Q (Stone, IAEA, INDC(NDS)-0833, 2021, and for Bi arXiv:2503.19488). A site's number counts its element's sites in the structure's order. The gradients are calculated with harder PAW data than usual, which can change the gradients at elements other than Bi by about a tenth.", "Spin–orbit coupling is left out, which can move the gradients at and beside Bi and Sb. In our tests it moved some heavy elements' by next to nothing, and Bi's in Bi₂Se₃ by over half.", "The remaining notes are on the crystal's structure and ground state.", "With spin–orbit coupling a gap in r²SCAN is usually too narrow, so it needn't be nearer the real one than the gap without."], "values": {"sites": {"Ba": {"Vzz_1e21_V_per_m2": 6.8, "asymmetry": 0.0, "isotope": "137Ba", "quadrupole_coupling_size_MHz": 38.8, "highest_NQR_line_MHz": 19.4}, "Sr": {"Vzz_1e21_V_per_m2": 4.57, "asymmetry": 0.0, "isotope": "87Sr", "quadrupole_coupling_size_MHz": 33.7, "highest_NQR_line_MHz": 5.61}, "Bi": {"Vzz_1e21_V_per_m2": 1.01, "asymmetry": 0.0, "Vzz_axis": "along c", "isotope": "209Bi", "quadrupole_coupling_size_MHz": 10.3, "highest_NQR_line_MHz": 1.71}, "Sb": {"Vzz_1e21_V_per_m2": -0.4, "asymmetry": 0.0, "isotope": "121Sb", "quadrupole_coupling_size_MHz": 5.23, "highest_NQR_line_MHz": 1.57}, "O1": {"Vzz_1e21_V_per_m2": 9.23, "asymmetry": 0.17, "isotope": "17O", "quadrupole_coupling_size_MHz": 5.71, "highest_NQR_line_MHz": 1.7}, "O2": {"Vzz_1e21_V_per_m2": 9.03, "asymmetry": 0.07, "isotope": "17O", "quadrupole_coupling_size_MHz": 5.59, "highest_NQR_line_MHz": 1.68}}}, "structure": {"cell": {"a": 6.05, "c": 14.47}, "sites": [["Ba", "3a", 0, 0, 0], ["Sr", "3a", 0, 0, 0.4884], ["Bi", "3a", 0, 0, 0.7485], ["Sb", "3a", 0, 0, 0.2491], ["O", "9b", 0.0333, 0.5758, 0.9984], ["O", "9b", 0.1036, 0.3654, 0.8382]], "relaxed_in": "r²SCAN", "starting_structure": "a calculated one from the Materials Project"}, "ground_state": {"method": "r²SCAN", "program": "dft", "energy_above_hull_meV_per_atom": 21, "magnetic_order": "none"}, "notes_on_the_results": {"notes": ["By Löwdin's projections, Bi's p orbital along the axis of Vzz holds 0.53 electrons, and the two across it 0.51 each on average. These counts move charge from anions to cations, so they compare only between sites with like neighbours, and to about 0.03 electron. In our tests an imbalance of under 0.2 electron followed the gradient poorly.", "The remaining notes are on the crystal's structure and ground state.", "Without spin–orbit coupling, a wide gap in r²SCAN of an oxide of Bi is typically within about 10% of the measured edge of absorption."]}, "run_times": {"this_property": ["r²SCAN single point with electric field gradients (10 atoms, 7×7×7 k-mesh, 800 eV cutoff): 41 s on 4 vCPUs (AMD EPYC).", "r²SCAN single point (10 atoms, 7×7×7 k-mesh): 27 s on 4 vCPUs (AMD EPYC).", "Together these used 4.5 vCPU-minutes."]}}